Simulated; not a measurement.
{"formula": "WMn2B4", "space_group": "Immm", "property": "vacancy", "of": {"defect": "W vacancy", "charge": 0}, "method": {"name": "r²SCAN supercell, relaxed in a fixed cell", "program": "dft", "known_error": "In 25 pure metals the vacancy's energy was 0.3 eV from the measured one on average and up to 1.1 eV off; no alloy or metallic compound was checked, and of magnetic compounds only two oxides, whose O vacancies were 0.3 and 0.9 eV too high."}, "notes": ["It is in a ferromagnetic supercell of 105 atoms that repeats every 9.3 Å.", "In the compound the chemical potential of W is at most its element's, and wherever it is lower, the vacancy costs less by as much.", "The values leave out spin–orbit coupling.", "The remaining notes are on the crystal's structure and ground state.", "r²SCAN can give a metal moments that are too large, or that the real one lacks, and can choose the wrong order."], "values": {"formation_energy_with_its_atom_put_in_its_element_eV": 0.24, "the_same_with_no_atom_moved_eV": 0.66, "element_as": "bcc W (space group Im-3m)", "change_of_net_moment_muB": 2.4}, "structure": {"cell": {"a": 3.008, "b": 3.087, "c": 12.868}, "sites": [["W", "2a", 0, 0, 0], ["Mn", "4j", 0.5, 0, 0.1866], ["B", "4i", 0, 0, 0.4287], ["B", "4j", 0.5, 0, 0.3539]], "relaxed_in": "r²SCAN", "starting_structure": "a calculated one from the Materials Project"}, "ground_state": {"method": "r²SCAN", "program": "dft", "energy_above_hull_meV_per_atom": 37, "magnetic_order": "ferromagnetic"}, "notes_on_the_results": {"notes": ["Relaxing moves the nearest atoms: 12 B by 0.07 Å inwards.", "A learned potential (PET-OMat) gave DFT its first guess, and found no other low minimum by pushing the atoms around this vacancy."]}, "run_times": {"this_property": ["The learned potential PET-OMat, relaxations of a supercell with a vacancy (104 atoms, 1 defect position): 58 s on 16 vCPUs (AMD EPYC).", "r²SCAN relaxation in a fixed cell, 2 runs (3×3×3 k-mesh, spin-polarised, 5 steps): 70 s (104 atoms) and 95 s (105 atoms) on 16 vCPUs (AMD EPYC).", "r²SCAN single point, 2 runs (7 atoms, spin-polarised): 10 s (405 k-points) and 5.3 min (2,880 k-points) on 4 vCPUs (Intel Xeon).", "r²SCAN single point, 2 runs (104 atoms, spin-polarised): 53 s (3×3×3 k-mesh) and 3.0 min (192 k-points) on 16 vCPUs (AMD EPYC).", "Together these used 2.4 vCPU-hours.", "Its runs, timed or not, include those on the perfect crystal, but not any shared ones behind its element's energy."]}}